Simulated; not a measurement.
{"formula": "Ti2GeSi", "space_group": "Amm2", "property": "surface energy and work function", "of": {"face": "(0 0 1)", "terminations": ["Si, with Ti at 0.51 Å beneath it as cut", "Ge, with Ti at 0.54 Å beneath it as cut"]}, "method": {"name": "r²SCAN on a slab", "program": "dft", "known_error": "In our r²SCAN tests, work functions were 0.2 eV too low on average and up to 0.7 (37 faces of 16 crystals), and five elements' mean surface energies within 21% of measurement; compounds' are untested."}, "notes": ["The surface stress is rough: in our test on one face of a metal, it went from 0.8 to 1.9 N/m with the mesh and the thickness.", "The cut breaks 15.5 Ge–Si (2.46 Å), 15.5 Ti–Ge (2.80 Å), 15.5 Ti–Si (2.83 Å) and 15.5 Ti–Ti (3.26 Å) bonds per nm², for the two new faces together.", "The slab's two sides differ, so its energy and stress are their means, and any pair of numbers is in the order of the terminations.", "The slab is bare and stoichiometric. A learned potential (PET-OMat) chose its cut and starting positions, from which r²SCAN relaxed it, with its middle held. A reconstruction may have been missed, and no other thickness was tried."], "values": {"mean_surface_energy_J_per_m2": 1.57, "work_function_eV": [4.57, 4.59], "mean_tensile_surface_stress_averaged_over_directions_N_per_m": 3.1, "outer_atoms_move_out_from_slab_middle_A": [{"Si": 0.01}, {"Ge": 0.04}]}, "structure": {"cell": {"a": 3.633, "b": 3.563, "c": 9.473}, "sites": [["Ti", "2a", 0, 0, 0], ["Ti", "2b", 0.5, 0, 0.2858], ["Ge", "2a", 0, 0, 0.7285], ["Si", "2b", 0.5, 0, 0.5533]], "relaxed_in": "r²SCAN", "starting_structure": "a calculated one from the Alexandria database", "slab": {"atoms": 12, "thickness_A": 14.2, "surface_cell": {"a": 3.56, "b": 3.63, "gamma": 90.0}}}, "ground_state": {"method": "r²SCAN", "program": "dft", "energy_above_hull_meV_per_atom": 34, "magnetic_order": "none"}, "notes_on_the_results": {"notes": ["Another cut of this face gives 1.7 J/m², as the mean of its two sides."]}, "run_times": {"this_property": ["The learned potential PET-OMat, first guess at the structure, which DFT may not use (4 atoms): 7 s on 4 vCPUs (AMD EPYC).", "The learned potential PET-OMat, screening and relaxations of candidate slabs, 3 runs (at most 112 atoms): from 23 s (1 face) to 1.9 min (12 faces) on 16 vCPUs, summing to 2.9 min.", "r²SCAN relaxation in a fixed cell, 4 runs (cell with vacuum, 5 steps): from 14 s (12 atoms, 110 k-points) to 51 s (24 atoms, 64 k-points) on 16 vCPUs (AMD EPYC), summing to 1.8 min.", "r²SCAN single point, 2 runs (cell with vacuum): 30 s (16 atoms, 256 k-points) and 47 s (24 atoms, 121 k-points) on 16 vCPUs (AMD EPYC).", "r²SCAN single point, 5 runs: from 41 s (4 atoms, 4,608 k-points) to 62 s (4 atoms, 3,267 k-points) on 4 vCPUs (AMD EPYC), summing to 4.4 min.", "Together these used 1.9 vCPU-hours.", "These runs were for 4 cuts of its faces together."]}}